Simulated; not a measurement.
{"formula": "NbV2C", "space_group": "Cmcm", "property": "Bader charges", "method": {"name": "r²SCAN, with Bader's analysis of the density", "program": "our DFT code", "known_error": "In our tests on over 100 crystals, our DFT code's and VASP's mean charges of an element differed by 0.01 e in the median, and by about 0.3 e at most, in perchlorates, where our DFT code's match a calculation with all the electrons."}, "notes": ["A Bader charge is not an oxidation state: in a salt it's usually smaller, and in an alloy it also counts how the atoms share the space.", "Our own script averages the atoms' charges, and gives any maximum of the density on a bond between two like atoms of a non-metal or metalloid to those atoms.", "Electrons between the atoms, as in an electride, count as an atom's unless the density has a maximum there."], "structure": {"cell": {"a": 3.088, "b": 8.873, "c": 6.915}, "sites": [["Nb", "4c", 0, 0.0431, 0.25], ["V", "8f", 0, 0.3434, 0.0568], ["C", "4c", 0, 0.7588, 0.25]], "relaxed_in": "r²SCAN", "starting_structure": "a calculated one from the Alexandria database"}, "values": {"mean_charges_e": {"Nb": 0.59, "V": 0.62, "C": -1.82}, "mean_basin_volumes_Å3": {"Nb": 15.1, "V": 10.6, "C": 11.0}}, "ground_state": {"method": "r²SCAN", "program": "our DFT code", "energy_above_hull_meV_per_atom": 27, "magnetic_order": "none"}, "run_times": {"this_property": ["Our DFT code, r²SCAN single point with Bader charges (8 atoms, 960 k-points): 24 s on 4 vCPUs (AMD EPYC)."]}}